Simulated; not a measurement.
{"formula": "Ca3Fe2Sn7", "space_group": "Cmmm", "property": "relaxed structure and formation energy", "method": {"name": "r²SCAN", "program": "dft", "known_error": "On magnetic metals in our tests, it missed measured formation enthalpies by 0.08 eV per atom and volumes by 2% on average. Its competing phases and elements may have used any of our builds. Put on one zero, their energies agreed within 0.13 meV per atom in nine of ten, but about one magnetic run in fifty ended in another state."}, "notes": ["A learned potential took the relaxation's first steps, and DFT finished it. No distortion of lower symmetry was looked for, except any that an order of spins or orbitals brings, so the crystal may be unstable against one.", "The values with spin–orbit coupling rest on a further run, with no atom moved and the spins started along c. All the others leave it out.", "The hull is built from a list of measured and predicted phases of these elements, in the same method. Most of those were relaxed by a learned potential and then loosely by DFT, which in a few left the potential's cell as it was.", "In our tests the cohesive energies of 22 transition metals missed by 0.4 eV per atom on average, and a compound carries its elements' errors in proportion.", "The states at the Fermi level are averaged over about 0.1 eV.", "A label such as Ca1 counts that element's sites, in the structure's order.", "Our list of phases has no other structure of this formula, so none was compared.", "r²SCAN puts the magnetic metals Cr, Fe and Co too low in energy beside many of their compounds, so one that has been made can seem unstable, most of all where that element is among its competing phases. In our tests, the formation energies of CoSb, Co₂P, Zr₂Co, HfCo₂, FeGe, FeSi and Cr₃Si lay about 0.1 to 0.2 eV per atom above measured ones, but those of Pt's alloys with Cr or Fe (CrPt₃, FePt, FePt₃ and Fe₃Pt) lay about as far below. r²SCAN puts grey tin, the reference for Sn, about 0.1 eV per atom too far below white tin, the metal (against the real difference in Mehl et al., arXiv:2010.07168). So a metal's formation energy can be about 0.1 eV too high for each Sn atom, as our fit to measured intermetallics also finds, with a wide scatter. That changes its energy above the hull only where elemental Sn is a competing phase.", "r²SCAN can give a metal moments that are too large, or that the real one lacks, and can choose the wrong order."], "caution": "Some of these results are doubtful; see the notes after them.", "values": {"formation_energy_eV_per_atom": -0.263, "energy_above_hull_meV_per_atom": 149, "cohesive_energy_eV_per_atom": 3.46, "band_gap_eV": 0.0, "states_at_fermi_level_per_eV_per_atom": 0.53, "unenhanced_sommerfeld_coefficient_mJ_per_K2_per_mol_of_atoms": 1.25, "density_g_per_cm3": 5.86, "volume_Å3_per_atom": 25.1, "magnetic_order": "antiferromagnetic", "kind_of_order_is_decided_in_this_method": true, "net_moment_μB_per_formula_unit": 0.0, "formation_energy_with_spin_orbit_eV_per_atom": -0.263, "band_gap_with_spin_orbit_eV": 0.0, "states_at_fermi_level_with_spin_orbit_per_eV_per_atom": 0.52, "dimensions_of_bonding": 3, "is_polar": false, "nearest_neighbours_Å": {"Fe–Sn": 2.53, "Ca–Sn": 3.29}, "neighbours": {"Ca1": "12 Sn (4 at 3.29, 4 at 3.34 and 4 at 3.40 Å) and 2 Fe at 3.54 Å", "Ca2": "10 Sn at 3.43 to 3.59 Å and 4 Fe at 3.65 Å", "Fe": "5 Sn (1 at 2.53, 2 at 2.56 and 2 at 2.59 Å) and 5 Ca (1 at 3.54 and 4 at 3.65 Å)", "Sn1": "4 Ca at 3.29 Å and 8 Sn (4 at 3.36 and 4 at 3.38 Å) [cuboctahedron]", "Sn2": "1 Fe at 2.53 Å, 2 Sn at 2.90 Å and 6 Ca (4 at 3.43 and 2 at 3.59 Å)", "Sn3 and Sn4": "2 Fe at 2.56 to 2.59 Å (128 to 130° apart), 6 Sn at 3.29 to 3.38 Å and 4 Ca at 3.34 to 3.58 Å"}, "lowest_mixture_of_other_formulas": [{"formula": "CaSn2", "space_group": "R-3m", "share_of_atoms": 0.75, "formation_energy_eV_per_atom": -0.548, "structure_is_by_analogy": true}, {"formula": "Fe", "share_of_atoms": 0.167}, {"formula": "Sn", "share_of_atoms": 0.083}], "energy_above_that_mixture_meV_per_atom": 149}, "structure": {"cell": {"a": 4.604, "b": 27.797, "c": 4.707}, "sites": [["Ca", "2a", 0, 0, 0], ["Ca", "4j", 0, 0.316, 0.5], ["Fe", "4i", 0, 0.1273, 0], ["Sn", "2c", 0.5, 0, 0.5], ["Sn", "4i", 0, 0.2184, 0], ["Sn", "4i", 0, 0.4129, 0], ["Sn", "4j", 0, 0.0881, 0.5]], "relaxed_in": "r²SCAN", "before_relaxation": {"source": "a guess, made by putting other elements into a known structure and scaling its cell", "space_group": "Cmmm", "cell": {"a": 4.633, "b": 27.766, "c": 4.635}, "sites": [["Ca", "2a", 0, 0, 0], ["Ca", "4j", 0, 0.3157, 0.5], ["Fe", "4i", 0, 0.1286, 0], ["Sn", "2c", 0.5, 0, 0.5], ["Sn", "4i", 0, 0.2186, 0], ["Sn", "4i", 0, 0.4113, 0], ["Sn", "4j", 0, 0.088, 0.5]]}}, "notes_on_the_results": {"notes": ["The formation energy is relative to fcc Ca, ferromagnetic bcc Fe and grey Sn.", "In its magnetic order, a distortion strains the crystal by up to 0.2% and shifts atoms by up to 0.03 Å, which is averaged out in the structure that is given."]}, "run_times": {"relaxation_and_ground_state": ["The learned potential PET-OMat, first guess at the structure, which DFT may not use (12 atoms): 8 s on 4 vCPUs (Intel Xeon).", "r²SCAN single point, 4 runs (12 atoms): from 10 s (120 k-points, light settings) to 45 s (120 k-points, spin-polarised, light settings) on 4 vCPUs (AMD EPYC), summing to 94 s.", "r²SCAN single point, 15 runs (spin-polarised): from 11 s (24 atoms, 60 k-points, light settings) to 52 s (24 atoms, 168 k-points) on 16 vCPUs, summing to 6.1 min.", "r²SCAN relaxation, 3 runs (spin-polarised): from 22 s (12 atoms, 128 k-points, 7 steps) to 56 s (12 atoms, 432 k-points, 4 steps) on 16 vCPUs (AMD EPYC), summing to 2.2 min.", "r²SCAN single point with band energies (24 atoms, 168 k-points, bands at 126 k-points, spin-polarised): 2.1 min on 16 vCPUs (AMD EPYC).", "r²SCAN single point with density of states (24 atoms, 32 k-points, 256-point k-mesh for the density of states, spin-polarised): 53 s on 16 vCPUs (AMD EPYC).", "r²SCAN+SOC single point with density of states (24 atoms, 32 k-points, 256-point k-mesh for the density of states): 4.0 min on 16 vCPUs (AMD EPYC).", "Together these used 4.2 vCPU-hours."]}}